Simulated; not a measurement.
{"formula": "SrRhF5", "space_group": "C2/c", "property": "lattice thermal conductivity", "of": {"temperature_K": 300}, "method": {"name": "harmonic phonons by finite displacements in r²SCAN", "program": "Our DFT code for the forces and phonopy 4.13 for the interpolation, with our own scripts for the force constants and sums", "known_error": "In our tests of r²SCAN, 11 of 136 crystals with a measured structure had an imaginary mode, and in 7 crystals whose lowest mode was at 20i to 73i cm⁻¹, VASP's lay within 9 cm⁻¹ of it."}, "notes": ["Wavevectors q are in the reciprocal axes of the conventional cell.", "The remaining notes are on the crystal's structure and ground state.", "In our tests on compounds of Rh, Ir, Pd, Pt or Au with oxygen or a halogen, the gap in r²SCAN was typically 30 to 50% narrower than HSE06's, which may itself be too wide."], "caution": "Some of these results are doubtful; see the notes after them.", "values": {"conductivity_W_per_m_K": null}, "structure": {"cell": {"a": 9.442, "b": 6.84, "c": 7.778, "beta": 114.43}, "sites": [["Sr", "4e", 0, 0.4547, 0.25], ["Rh", "4a", 0, 0, 0], ["F", "4e", 0, 0.0783, 0.25], ["F", "8f", 0.0134, 0.2869, 0.9717], ["F", "8f", 0.2267, 0.0245, 0.6172]], "relaxed_in": "r²SCAN", "starting_structure": "a calculated one from the Alexandria database"}, "ground_state": {"method": "r²SCAN", "program": "our DFT code", "energy_above_hull_meV_per_atom": 48, "magnetic_order": "none"}, "notes_on_the_results": {"notes": ["No conductivity was calculated, since the Boltzmann equation needs every phonon to be real.", "There are imaginary modes at 3 of the 6 wavevectors that were calculated. The lowest calculated mode is 39i cm⁻¹ at q = (1/2, 1/2, 0). It has 99% of its kinetic energy on F. F moves furthest. So the crystal would distort at 0 K, unless zero-point motion prevents it. Heat can make such a structure stable, which harmonic phonons can't show.", "The remaining notes are on the crystal's structure and ground state.", "Another structure of this formula, one built by analogy with a form of SrFeF₅, in space group P2_1/c, lies 46 meV per atom below the crystal."]}, "run_times": {"this_property": ["Our DFT code, r²SCAN single point (14 atoms, 128 k-points): 19 s on 4 vCPUs (Intel Xeon).", "Our DFT code, r²SCAN single point, 107 runs: from 7 s (14 atoms, 128 k-points) to 37 s (28 atoms, 64 k-points) on 16 vCPUs, summing to 35 min.", "Our DFT code, r²SCAN DFPT permittivity and Born charges with their ground state (14 atoms, 100 k-points, further k-points of its own for the field's response): 63 s on 16 vCPUs (Intel Xeon).", "phonopy, phonon spectrum and thermal properties from given force constants (14 atoms): 4 s on 4 vCPUs (AMD EPYC).", "phonopy, phonon density of states from given force constants (14 atoms): 4 s on 4 vCPUs (Intel Xeon).", "Together these used 9.5 vCPU-hours."]}}